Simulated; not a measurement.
{"formula": "Ti3Nb2Mn3", "space_group": "Immm", "property": "magnetic ground state among collinear orders", "method": {"name": "r²SCAN", "program": "dft", "known_error": "On metals of V to Ni other than oxides and halides in our tests, it told rightly whether a magnet has a net moment or is an antiferromagnet in 82 of 96, made strong magnets' net moments 14% too large on average, and gave moments to 13 of 22 that have no magnetic order. Its competing phases and elements may have used any of our builds. Put on one zero, their energies agreed within 0.13 meV per atom in nine of ten, but about one magnetic run in fifty ended in another state."}, "notes": ["The moments are spins alone, and a site's is that within a sphere whose radius is about 0.4 of its atom's shortest bond.", "A label such as Ti1 counts that element's sites, in the structure's order.", "Plain r²SCAN's moments in the antiferromagnetic metals that we tested were about right where the measured ones are large, but 1 to 2 μB too high where those are about 2 μB or less. Plain r²SCAN also gives moments, small or large, to many metals that have no magnetic order."], "caution": "Some of these results are doubtful; see the notes after them.", "structure": {"cell": {"a": 3.154, "b": 4.379, "c": 17.85}, "sites": [["Ti", "2a", 0, 0, 0], ["Ti", "4j", 0.5, 0, 0.3853], ["Nb", "4i", 0, 0, 0.2476], ["Mn", "2c", 0.5, 0.5, 0], ["Mn", "4j", 0.5, 0, 0.1196]], "relaxed_in": "r²SCAN", "starting_structure": "a calculated one from the Alexandria database"}, "values": {"magnetic_order": "antiferromagnetic", "kind_of_order_is_decided_in_this_method": true, "net_moment_μB_per_formula_unit": 0.0, "list_of_orders": [{"order": "the ground state's order (spins opposed in none of the Mn1–Mn2 pairs at 3.04 Å, none of the Mn1–Mn1 pairs at 3.21 Å, none of the Mn2–Mn2 pairs at 4.24 Å, all at 5.38 Å and none at 5.40 Å)", "energy_meV_per_magnetic_atom": -6.2}, {"order": "parallel spins on Mn1 and Mn2 with Ti1 and Ti2 opposed", "energy_meV_per_magnetic_atom": 0}, {"order": "spins opposed in all of the Mn2–Mn2 pairs at 4.24 Å, all at 5.38 Å and none at 5.40 Å (2.9 μB on only 2/3 of the Mn)", "energy_meV_per_magnetic_atom": 118}]}, "ground_state": {"method": "r²SCAN", "program": "dft", "energy_above_hull_meV_per_atom": 38}, "notes_on_the_results": {"notes": ["By their coarse meshes of k-points, the list's energies can be several meV off.", "Spins are parallel out to 5.31 Å, and opposed in all of the Mn2–Mn2 pairs at 5.38 Å and in none of the Mn1–Mn1 pairs at 5.40 Å. The spins form (001) layers 2.1 to 4.7 Å apart, three up and three down.", "This is the lowest state found from 19 collinear starts. The list's distances and energies, per Mn, are from rougher runs with fewer k-points, on the structure relaxed from parallel spins. With the two compared states relaxed and with the full k-points, this state lies 9.1 meV per Mn below the state whose large Mn spins are parallel. The list leaves out further states, from +124 up."]}}